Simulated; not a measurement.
{"formula": "Y2Ag4Al3", "space_group": "Fmmm", "property": "electric field gradients and quadrupole couplings", "method": {"name": "r²SCAN", "program": "dft", "known_error": "In our tests on 74 crystals, 83 quadrupole couplings of various elements lay typically 10% from the measured ones, and within 25% four times in five, though small ones can be far off."}, "notes": ["The gradients are for atoms at rest. Vzz is the tensor's principal value of largest size. A coupling is the size of eQVzz/h, for the isotope's tabulated quadrupole moment Q (Stone, IAEA, INDC(NDS)-0833, 2021). A site's number counts its element's sites in the structure's order."], "caution": "Some of these results are doubtful; see the notes after them.", "structure": {"cell": {"a": 5.314, "b": 9.405, "c": 13.765}, "sites": [["Y", "8i", 0, 0, 0.369], ["Ag", "16m", 0, 0.1628, 0.1691], ["Al", "4a", 0, 0, 0], ["Al", "8e", 0.25, 0.25, 0]], "relaxed_in": "r²SCAN", "starting_structure": "a guess, made by putting other elements into another crystal's structure, and relaxing or resizing it with learned potentials"}, "values": {"sites": {"Y": {"Vzz_1e21_V_per_m2": 1.06, "asymmetry": 0.87}, "Ag": {"Vzz_1e21_V_per_m2": 4.01, "asymmetry": 0.42}, "Al1": {"Vzz_1e21_V_per_m2": -1.61, "asymmetry": 0.09, "Vzz_axis": "along a", "isotope": "27Al", "quadrupole_coupling_size_MHz": 5.7, "highest_NQR_line_MHz": 1.71}, "Al2": {"Vzz_1e21_V_per_m2": -1.0, "asymmetry": 0.4, "Vzz_axis": "at 57° to its shortest bond (to Al)", "isotope": "27Al", "quadrupole_coupling_size_MHz": 3.53, "highest_NQR_line_MHz": 1.03}}}, "ground_state": {"method": "r²SCAN", "program": "dft", "energy_above_hull_meV_per_atom": 9, "magnetic_order": "none"}, "notes_on_the_results": {"notes": ["By Löwdin's projections, Al1's p orbital along the axis of Vzz holds 0.89 electrons, and the two across it 0.83 each on average; Al2's p orbital along the axis of Vzz holds 0.87 electrons, and the two across it 0.85 each on average. These counts move charge from anions to cations, so they compare only between sites with like neighbours, and to about 0.03 electron. In our tests an imbalance of under 0.2 electron followed the gradient poorly.", "At Y and Ag, a coarser mesh of k-points may change the gradient by up to a quarter, or by 0.04 × 10²¹ V/m² where it is small.", "Where the asymmetry is near 1, Vzz's sign and axis say little.", "The remaining notes are on the crystal's structure and ground state.", "The crystal lies 9 meV per atom above another structure of this formula, one from our own calculations in space group C2/m."]}, "run_times": {"this_property": ["r²SCAN single point with electric field gradients, 2 runs (9 atoms): 10 s (1,152 k-points) and 19 s (2,592 k-points) on 16 vCPUs (AMD EPYC).", "r²SCAN single point (9 atoms, 600 k-points): 27 s on 4 vCPUs (AMD EPYC).", "Together these used 9.5 vCPU-minutes."]}}